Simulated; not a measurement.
{"formula": "ScAsO4", "space_group": "I4_1/amd", "property": "point defect", "of": {"defect": "Mg on Sc's site"}, "method": {"name": "r²SCAN supercell at one k-point, searched from several starting structures in PBEsol, relaxed in VASP, given its energies by single points in our DFT code, corrected for its size, and set against HSE06's band edges", "program": "VASP 6.6.1 for the supercells' structures, with our DFT code for their energies, our DFT code for the band edges and the permittivity, and pydefect 0.10.1 for the correction", "known_error": "Twenty-four acceptors' levels were 0.26 eV from measured ones on average, and mostly too deep, and localised holes were up to 0.8 eV too deep; formation energies were 0.5 eV off for Schottky and Frenkel pairs, nearly all in halides, and a like calculation of neutral oxygen vacancies was 0.8 eV off. All those tests but the oxygen vacancies' had VASP's energies for the supercells, and not our DFT code's. The cells weren't relaxed again in our DFT code, which would usually change the energies only slightly. A capture's relaxation and emission peak are more sensitive to that."}, "notes": ["Charges from +3 to −1 were calculated, in a supercell of 72 atoms whose images lie 9.5 Å apart. There, at one mean-value k-point, away from Γ, VASP relaxed 16 defect structures with PBEsol, and then, with r²SCAN, the best at each charge that the defect held. A relaxation stops, often at its first step in the second functional, once it is predicted to gain under 4 meV more in the first or 8 meV in the second, and that gain is counted. One that runs out of steps may have up to 50 meV left. The size correction (after Kumagai and Oba) uses a static permittivity of 11.9 to 14.4 by axis.", "The remaining notes are on the crystal's structure and ground state.", "The gap in r²SCAN is typically 20 to 30% too narrow, by our tests."], "caution": "Some of these results are doubtful; see the notes after them.", "values": {"host_band_gap_eV": 6.0, "stable_charges": null, "transition_levels": [{"charges": "+2/+1", "above_valence_band_eV": null, "below_conduction_band_eV": null}, {"charges": "+1/0", "above_valence_band_eV": null, "below_conduction_band_eV": null}, {"charges": "0/-1", "above_valence_band_eV": 1.09, "below_conduction_band_eV": 4.91, "kind": "hole localised at the defect"}], "formation_energy_with_fermi_level_at_valence_band_top_eV": {"+2": null, "+1": null, "0": 2.48, "-1": 3.57}, "formation_energy_with_fermi_level_in_mid_gap_eV": 0.57, "growth_for_these_energies": {"favours_the_defect": "most", "chemical_potentials_from_elements_at_0_K_eV": {"Mg": -5.48, "Sc": -8.5}, "in_equilibrium_with": ["O₂ gas at 1000 K and 1 bar", "solid Mg₂As₂O₇ from the Materials Project"]}, "unpaired_electrons": {"+2": null, "+1": 0, "0": 1, "-1": 0}, "capture_of_a_carrier": {"charge_before": 0, "captures": "electron", "zero_phonon_line_eV": 4.91, "relaxation_energy_eV": 1.37, "mean_phonon_energy_meV": 62, "huang_rhys_factor": 22.2, "classical_barrier_to_nonradiative_capture_eV": 2.29, "emission_peak_if_radiative_eV": 3.54, "emission_width_at_300_K_eV": 0.75}}, "structure": {"origin_choice": 2, "cell": {"a": 6.725, "c": 6.119}, "sites": [["Sc", "4a", 0, 0.75, 0.125], ["As", "4b", 0, 0.25, 0.375], ["O", "16h", 0, 0.0631, 0.1918]], "relaxed_in": "r²SCAN", "starting_structure": "a calculated one from the Materials Project"}, "ground_state": {"method": "r²SCAN", "program": "our DFT code", "energy_above_hull_meV_per_atom": 0, "magnetic_order": "none"}, "notes_on_the_results": {"notes": ["Aligned by the mean electrostatic potential, HSE06's valence-band top lies 0.81 eV below r²SCAN's, and its conduction-band bottom 0.51 eV above r²SCAN's, whose gap is 4.69 eV with the supercell's settings. Unless it is said below, a deep level stays put while those edges move, so its depth changes by that edge's shift.", "The formation energies and levels are from single points in our DFT code with r²SCAN, at the same k-point, on the structures that VASP relaxed: the perfect cell's and the defect's at charges of +3, +2, +1 and −1, and also as the trapped hole distorts it. The elements' energies are our DFT code's too, as the chemical potentials are. The structures, the spins, the orbitals that decide which states count and the relaxation that follows a capture are VASP's. So are r²SCAN's own gap and band edges above, and the energy by which the perfect crystal traps a carrier, which therefore compares only roughly with the energies here.", "At the level (0/−1) the hole is localised on a single O (one with 1 As, 1 Mg and 1 Sc neighbours). Its energy is taken from the orbital that it empties, in the distorted cell with that orbital filled, since r²SCAN would spread it out, and moves with the valence-band top from r²SCAN to HSE06.", "At a charge of −1, it has 8 O at 2.13 to 2.39 Å, where Sc had 8 O at 2.15 to 2.31 Å. At a charge of +2, with one unpaired electron and 85% of the atoms' spin on two O, it has 7 O at 1.90 to 2.21 Å, where Sc had 8 O at 2.15 to 2.31 Å (of which 1 O is now 2.92 Å away), and lies 0.4 Å off the site, and one O atom has moved 1.3 Å off its site, and two O have formed a bond of 1.34 Å. At a charge of 0 the defect has the localised hole. 60% of its orbital is on one O, with 23% on another O nearby. The first O's bond to As, of 1.67 Å, lengthens by 0.06 Å, its bond to Sc, of 2.10 Å, lengthens by 0.08 Å, and its bond to Mg, of 2.39 Å, lengthens by 0.48 Å. The O moves 0.18 Å out of the plane of those three.", "At a charge of +1 it or the atoms near it can rearrange, but the best such structure that was found misses being stable by 0.64 eV where it comes nearest: it has 7 O at 1.96 to 2.24 Å, where Sc had 8 O at 2.15 to 2.31 Å (of which 1 O is now 2.80 Å away), and lies 0.3 Å off the site, and one O atom has moved 1.3 Å off its site, and two O have formed a bond of 1.48 Å.", "At a charge of 0 the defect can capture an electron from the conduction-band bottom, which frees 4.91 eV. The atoms then move, by 2.8 amu^½ Å in mass-weighted distance, and give 1.37 eV to phonons, so the emission peaks at 3.54 eV. Of that relaxation, 0.33 eV is the correction for the cell's size, mostly for the ions' polarisation beyond it. The motion and its forces are only those within the cell. By the forces that set off that motion, the phonons' mean energy is 62 meV, and so the Huang–Rhys factor is 22. That makes the band 0.68 eV wide at half its height in the cold, and 0.75 eV at 300 K. The two states' parabolas cross 2.3 eV up, which is the classical barrier to capture without light. Any error in HSE06's gap passes into these energies. Stiff modes rule the phonons' mean energy, so the Huang–Rhys factor is a lower bound. The electron is taken from its band's edge, though by this method it first traps itself in this crystal, by 0.73 eV, which would lower the zero-phonon line by as much. In our tests in GaN, this method's emission peaks were 0.15 to 0.9 eV too low.", "The closed shell at a charge of +1 came out unstable beside a stable open one, from whose structure it wasn't started. So a lower form or spin of it may have been missed, and its energy and levels aren't settled. By this method a hole also traps itself in the perfect crystal, by 0.54 eV, so no more than the rest of its depth binds it to the defect.", "These numbers aren't settled, and are only for information. With the Fermi level at the valence-band top, the formation energy came out at 2.29 eV at a charge of +1.", "O₂ is taken as no richer than at 1000 K and 1 bar, and all else is at 0 K. With the Fermi level less than 2.44 eV below the conduction-band bottom its energy is below zero, so it would form until it had pushed the Fermi level back.", "Only the nearest neighbours are listed, so longer bonds may be left out. HSE06 often makes so wide a gap too narrow, by a few tenths of an eV or, in the widest, by over 2 eV, so levels may lie further from one edge or both than is given, and one just inside the true gap may be missed. The edges' error also passes into the formation energies of charged states, and of those with a shallow or localised carrier.", "With two or more holes, this defect may have a lower structure than the search found, since two O atoms can then bond, and not every pair was tried. So the values that this is likeliest to change aren't given, and the others are for the structures that were found.", "At one or more charges, the potentials at the distant atoms, on which the correction for the supercell's size is aligned, disagree among themselves. So that correction is unusually uncertain there, and the values that it's likeliest to spoil aren't given."]}, "run_times": {"this_property": ["Our DFT code, r²SCAN single point, 7 runs: from 9 s (12 atoms, 4×4×4 k-mesh) to 38 s (72 atoms, 1 k-point, spin-polarised, charged cell) on 4 vCPUs (Intel Xeon), summing to 2.8 min.", "Our DFT code, HSE06 single point with band energies (12 atoms, 32 k-points, bands at 1 k-point): 15 s on 16 vCPUs (AMD EPYC).", "Our DFT code, r²SCAN single point with band energies, 2 runs (12 atoms, 5×5×5 k-mesh): 7 s (bands at 4 k-points) and 9 s (bands at 16 k-points) on 4 vCPUs.", "Our DFT code, r²SCAN DFPT Γ-point phonons, permittivity and Born charges with their ground state (12 atoms, 4×4×4 k-mesh, further k-points of its own for the field's response): 42 s on 4 vCPUs (Intel Xeon 6975P-C).", "pydefect, finite-size charge corrections, 26 runs: 2 to 4 s each on 4 vCPUs, summing to 59 s.", "Its runs, timed or not, include those on the perfect crystal, and any on an element, but not those behind its hull of competing phases."]}}